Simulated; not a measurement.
{"formula": "Gd2AgSi3", "space_group": "Imm2", "property": "plasma frequency and Fermi velocity", "method": {"name": "r²SCAN", "program": "The DFT code and BoltzTraP2 26.3.1", "known_error": "In our tests on 28 metals, its plasma frequencies missed the measured ones by 13% in the median and were mostly too high, most of all in the magnets Fe and FeSn, at 1.7 and 2.6 times the measured."}, "notes": ["BoltzTraP2 interpolated the bands from 1040 irreducible k-points. The sums over the Fermi surface are at 300 K, without spin–orbit coupling. The plasma frequency is Drude's, unscreened. All electrons are taken to have one mean free path λ, which isn't calculated. Correlations that make electrons heavier are left out.", "These are the figures of the magnetic order that is given, and can change much with that order.", "The remaining notes are on the crystal's structure and ground state.", "r²SCAN can choose the wrong magnetic order in a metal."], "structure": {"cell": {"a": 4, "b": 4.237, "c": 14.332}, "sites": [["Gd", "2a", 0, 0, 0], ["Gd", "2b", 0, 0.5, 0.2672], ["Ag", "2a", 0, 0, 0.5953], ["Si", "2a", 0, 0, 0.4264], ["Si", "2b", 0, 0.5, 0.678], ["Si", "2b", 0, 0.5, 0.8391]], "relaxed_in": "r²SCAN", "starting_structure": "a calculated one, made by putting other elements into a structure from the Materials Project or the Crystallography Open Database and relaxing it with the learned potential PET-OMat"}, "values": {"plasma_frequency_eV": 3.3, "rms_fermi_velocity_1e5_m_per_s": 4.69, "resistivity_times_mean_free_path_1e-16_ohm_m2": 22.8, "lowest_plasma_frequency_eV": 2.37, "highest_plasma_frequency_eV": 4.1, "resistivity_times_mean_free_path_along_best_axis_1e-16_ohm_m2": 14.2, "resistivity_times_mean_free_path_along_worst_axis_1e-16_ohm_m2": 46.6}, "ground_state": {"method": "r²SCAN", "program": "dft", "energy_above_hull_meV_per_atom": 0, "magnetic_order": "antiferromagnetic"}, "notes_on_the_results": {"notes": ["The plasma frequency is 4.10 eV along a, 3.21 along b and 2.37 along c, with a root mean square of 3.30. On their own k-mesh, these sums have 0.38 states per eV and atom at the Fermi level.", "The resistivity times λ is 14.2 × 10⁻¹⁶ Ω m² along a, 25.2 along b and 46.6 along c, with a harmonic mean of 22.8."]}, "run_times": {"this_property": ["r²SCAN single point with band energies, 8 runs (12 atoms, 384 k-points, spin-polarised): from 34 s (bands at 70 k-points) to 3.4 min (bands at 399 k-points) on 16 vCPUs, summing to 12 min.", "BoltzTraP2, band interpolation and Boltzmann transport, 4 runs (12 atoms, 10 bands): from 4 s (170 irreducible k-points) to 13 s (1,040 irreducible k-points) on 4 vCPUs (AMD EPYC), summing to 28 s.", "Together these used 3.2 vCPU-hours."]}}